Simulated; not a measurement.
{"formula": "BaN", "space_group": "P-1", "property": "magnetic ground state among collinear orders", "method": {"name": "r²SCAN+rVV10", "program": "dft", "known_error": "On metals with no moment on V to Ni or in an f shell in our tests, it told rightly whether a magnet has a net moment or is an antiferromagnet in 4 of 7, gave moments to 7 of 18 that have no magnetic order, and made weak magnets' moments several times too large. Its competing phases and elements may have used any of our builds. Put on one zero, their energies agreed within 0.13 meV per atom in nine of ten, but about one magnetic run in fifty ended in another state."}, "notes": ["The moments are spins alone, and a site's is that within a sphere whose radius is about 0.4 of its atom's shortest bond."], "caution": "Some of these results are doubtful; see the notes after them.", "values": {"magnetic_order": "antiferromagnetic", "kind_of_order_is_decided_in_this_method": true, "net_moment_μB_per_formula_unit": 0.0, "site_moments_μB": {"Ba": [0.01, -0.01]}}, "structure": {"cell": {"a": 4.021, "b": 4.387, "c": 7.609, "alpha": 79.62, "beta": 75.57, "gamma": 64.65}, "sites": [["Ba", "2i", 0.2146, 0.2503, 0.2951], ["N", "2i", 0.4473, 0.6484, 0.4548]], "relaxed_in": "r²SCAN+rVV10", "starting_structure": "a calculated one from the Alexandria database"}, "ground_state": {"method": "r²SCAN+rVV10", "program": "dft", "energy_above_hull_meV_per_atom": 49}, "notes_on_the_results": {"notes": ["The crystal's relaxation began in space group C2/m with 4 atoms in the primitive cell, and didn't keep that symmetry.", "Another structure of this formula, one built by analogy with a form of SrN, in space group C2/m, lies 26 meV per atom below the crystal.", "Spins are parallel out to 3.75 Å, and opposed in all of the Ba–Ba pairs at 3.95 Å and in all at 4.02 Å. Each spin is spread over several atoms or lies between them. The spin density's absolute value adds up to 0.32 μB per formula unit, and the moments within atomic spheres, without their signs, to 0.01. The state that counts as parallel spins has a net moment of 0.19 μB per formula unit, though part of that state's own spin density is opposed, so that its absolute value adds up to 0.42. DFT often gives a metal weak moments that the real one lacks, so this one's may not be real.", "This is the lowest state found from 12 collinear starts. With the two compared states relaxed and with the full k-points, this state lies 31 meV per Ba below parallel spins. Most of the moment lies outside the spheres of the atoms that count as magnetic, so these energies aren't couplings between those atoms' spins."]}}